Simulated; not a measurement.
{"formula": "TiCo", "space_group": "Pm-3m", "property": "plasma frequency and Fermi velocity", "method": {"name": "r²SCAN", "program": "The DFT code and BoltzTraP2 26.3.1", "known_error": "In our tests on 28 metals, its plasma frequencies missed the measured ones by 13% in the median and were mostly too high, most of all in the magnets Fe and FeSn, at 1.7 and 2.6 times the measured."}, "notes": ["BoltzTraP2 interpolated the bands from 624 irreducible k-points. The sums over the Fermi surface are at 300 K, without spin–orbit coupling. The plasma frequency is Drude's, unscreened. All electrons are taken to have one mean free path λ, which isn't calculated. Correlations that make electrons heavier are left out.", "These are the figures of the magnetic order that is given, and can change much with that order.", "The remaining notes are on the crystal's structure and ground state.", "r²SCAN can give a metal moments that are too large, or that the real one lacks, and can choose the wrong order."], "values": {"plasma_frequency_eV": 4.7, "rms_fermi_velocity_1e5_m_per_s": 4.42, "resistivity_times_mean_free_path_1e-16_ohm_m2": 10.1, "spin_polarisation_of_current_percent": 59}, "structure": {"cell": {"a": 2.988}, "sites": [["Ti", "1a", 0, 0, 0], ["Co", "1b", 0.5, 0.5, 0.5]], "relaxed_in": "r²SCAN", "starting_structure": "a calculated one from the Open Quantum Materials Database"}, "ground_state": {"method": "r²SCAN", "program": "dft", "energy_above_hull_meV_per_atom": 0, "magnetic_order": "ferromagnetic"}, "notes_on_the_results": {"notes": ["The mean plasma frequency is 4.20 eV for the majority spin and 2.12 eV for the minority spin, which add in squares. In these sums the two spins have 0.48 and 0.10 states per eV and atom, with root-mean-square velocities of 4.33 and 4.83 × 10⁵ m/s. With one relaxation time, the current's spin polarisation is 59%, in favour of the majority spin.", "The remaining notes are on the crystal's structure and ground state.", "The crystal's relaxation began in space group Pmma with 4 atoms in the primitive cell, and ended within 0.03 Å of the higher symmetry of space group Pm-3m."]}, "run_times": {"this_property": ["r²SCAN single point with band energies, 3 runs (2 atoms, 7,680 k-points, spin-polarised): from 28 s (bands at 250 k-points) to 40 s (bands at 320 k-points) on 4 vCPUs (Intel Xeon), summing to 98 s.", "BoltzTraP2, band interpolation and Boltzmann transport, 2 runs (2 atoms, 5 bands): 10 s (250 irreducible k-points) and 12 s (624 irreducible k-points) on 4 vCPUs (AMD EPYC).", "Together these used 8.0 vCPU-minutes."]}}